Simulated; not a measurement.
{"formula": "ZnO", "space_group": "P6_3mc", "property": "surface energy and band edges", "of": {"face": "(1 1 -2 0)", "termination": "ZnO, with ZnO at 1.61 Å beneath it as cut"}, "method": {"name": "r²SCAN on a slab, with HSE06 for the band edges that are marked so", "program": "dft", "known_error": "In our tests on ten faces, ionisation energies were on average 0.4 eV off in HSE06 and 0.8 in r²SCAN, and up to 1.1 and 1.7 too low (MgO), and seven faces' affinities 0.3 and 0.4 eV off on average, and up to 0.9 and 1.2; the surface energy is untested."}, "notes": ["The cut breaks 13.7 Zn–O (1.97 Å) bonds per nm², for the two new faces together.", "The slab is bare and stoichiometric. A learned potential (PET-OMat) chose its cut and starting positions, from which r²SCAN relaxed it, with its middle held. A reconstruction may have been missed.", "The remaining notes are on the crystal's structure and ground state.", "A crystal with this formula and space group has been made, but this one began from another, predicted structure, and needn't have the same arrangement of atoms.", "The gap of an oxide of Zn, Cd, In or tetravalent Sn in r²SCAN is often half the real one."], "values": {"surface_energy_J_per_m2": 1.15, "ionisation_energy_eV": 6.13, "electron_affinity_eV": 4.95, "ionisation_energy_hse06_eV": 6.95, "electron_affinity_hse06_eV": 4.48, "gap_at_face_eV": 1.18, "tensile_surface_stress_averaged_over_directions_N_per_m": -0.5, "outer_atoms_move_out_from_slab_middle_A": {"Zn": -0.22, "O": 0.01}}, "measured": ["Measured on ZnO (wurtzite, P63mc): electron affinity 4.35 eV.", "Measured on ZnO (zincite, P63mc): ionisation energy 7.8 eV (film, nanostructure, nanocrystalline coating, surface not cleaned in vacuum, XPS valence band edge)."], "structure": {"cell": {"a": 3.226, "c": 10.473}, "sites": [["Zn", "2a", 0, 0, 0], ["Zn", "2b", "1/3", "2/3", 0.2502], ["O", "2a", 0, 0, 0.1887], ["O", "2b", "1/3", "2/3", 0.4385]], "relaxed_in": "r²SCAN", "starting_structure": "a calculated one from the Open Quantum Materials Database", "slab": {"atoms": 88, "thickness_A": 17.7, "surface_cell": {"a": 5.59, "b": 10.47, "gamma": 90.0}}}, "ground_state": {"method": "r²SCAN", "program": "dft", "energy_above_hull_meV_per_atom": 0, "magnetic_order": "none"}, "run_times": {"this_property": ["The learned potential PET-OMat, first guess at the structure, which DFT may not use (8 atoms): 12 s on 4 vCPUs (Intel Xeon).", "The learned potential PET-OMat, screening and relaxations of candidate slabs, 4 runs (at most 128 atoms): from 67 s (1 face) to 8.7 min (14 faces) on 16 vCPUs, summing to 13 min.", "r²SCAN relaxation in a fixed cell, 6 runs (cell with vacuum): from 19 s (32 atoms, 10 k-points, 5 steps) to 59 s (120 atoms, 4 k-points, 4 steps) on 16 vCPUs (AMD EPYC), summing to 3.6 min.", "r²SCAN single point, 10 runs: from 11 s (8 atoms, 126 k-points) to 2.1 min (8 atoms, 2,125 k-points) on 4 vCPUs (AMD EPYC), summing to 6.7 min.", "r²SCAN single point, 10 runs: from 28 s (48 atoms, 14 k-points, cell with vacuum) to 5.3 min (96 atoms, 45 k-points, cell with vacuum) on 16 vCPUs (AMD EPYC), summing to 14 min.", "r²SCAN single point with band energies, 3 runs (cell with vacuum): from 59 s (48 atoms, 27 k-points, bands at 23 k-points) to 2.4 min (120 atoms, 6 k-points, bands at 14 k-points) on 16 vCPUs (AMD EPYC), summing to 5.1 min.", "r²SCAN single point with band energies, 2 runs (8 atoms, bands at 1 k-point): 6 s (98 k-points) and 7 s (243 k-points) on 4 vCPUs (AMD EPYC).", "HSE06 single point (8 atoms, 243 k-points): 17 s on 16 vCPUs (AMD EPYC).", "HSE06 single point, 2 runs (cell with vacuum): 5.1 min (32 atoms, 10 k-points) and 11 min (56 atoms, 6 k-points) on 16 vCPUs (AMD EPYC).", "HSE06 single point (80 atoms, 4 k-points, cell with vacuum): 46 min on 32 vCPUs (AMD EPYC).", "Together these used 39 vCPU-hours.", "These runs were for 5 cuts of its faces together."]}}